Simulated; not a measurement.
{"formula": "CoRu2Ga3", "space_group": "P4/mmm", "property": "optical response and colour of a metal", "method": {"name": "r²SCAN", "program": "dft", "known_error": "In our tests on 21 metals, its reflectance near 633 nm missed the measured one by 4 percentage points in the median, but by 19 to 28 in copper, TiN and AuAl₂, and in an earlier test by 38 in VN."}, "notes": ["The spectrum is that of independent particles, without local fields or spin–orbit coupling. The free electrons' damping isn't calculated, but taken as 0.1 eV. The transitions between bands are smeared by 0.1 eV, and their lifetimes, which would smooth peaks and dips, are left out.", "A reflectance is a flat surface's at normal incidence, and the colour is that of its mirror reflection in daylight. They and ε are means over polarisations. The film is free-standing and has that mean ε, and the sunlight is AM1.5G. The sphere is far smaller than the wavelength, and a value for a range is a mean over photon energy. The dip is the lowest clear local minimum from 390 to 750 nm, and its place is only rough.", "These are the figures of the magnetic order that is given, and can change much with that order. The plasma energy and colour can be far off if the moments are false. Its magnetic order, with its orbitals, has less symmetry than the structure, and so adds to any difference between polarisations. Domains, or warmth, would average that part out.", "The lowest plasmon is taken as the first energy at which ε₁ rises through zero with an ε₂ under 2, or under 5 if that zero is sharp. The strongest peak of energy loss can lie far higher. Over 8 eV ε₁ often grazes zero, so the plasmon can be many eV wide, and another zero could have counted. Its energy hasn't been tested against measurement.", "The remaining notes are on the crystal's structure and ground state.", "r²SCAN puts the magnetic metals Cr, Fe and Co too low in energy beside many of their compounds, so one that has been made can seem unstable, most of all where that element is among its competing phases.", "r²SCAN can give a metal moments that are too large, or that the real one lacks, and can choose the wrong order."], "caution": "The crystal's structure or ground state is in some doubt; see the notes after the results.", "structure": {"cell": {"a": 2.967, "c": 8.819}, "sites": [["Co", "1a", 0, 0, 0], ["Ru", "2g", 0, 0, 0.326], ["Ga", "1d", 0.5, 0.5, 0.5], ["Ga", "2h", 0.5, 0.5, 0.1581]], "relaxed_in": "r²SCAN", "starting_structure": "a calculated one from the Alexandria database"}, "values": {"unscreened_plasma_energy_of_free_electrons_eV": 4.94, "polarisation_of_plasmon_and_onset": "across c", "lowest_plasmon_eV": 20.37, "interband_onset_eV": null, "reflectance_percent": {"450 nm": 42, "550 nm": 41, "633 nm": 46, "650 nm": 47}, "permittivity_at_633_nm": {"ε1": -0.57, "ε2": 12}, "dip_in_reflectance": {"wavelength_nm": 520, "reflectance_percent": 39}, "interband_ε2": {"0.5 eV": 66, "0.75 eV": 31, "1 eV": 21, "1.25 eV": 15, "1.5 eV": 12, "2 eV": 12, "3 eV": 12, "5 eV": 6.4}, "plasmonic_quality_−ε1/ε2_at_633_nm": 0.05, "colour_CIELAB": {"L*": 71, "a*": 6, "b*": 0, "C*": 6}, "sunlight_absorbed_by_an_opaque_piece_percent": 43, "daylight_through_a_10_nm_film_percent": 38, "width_of_hyperbolic_range_eV": null, "absorption_of_a_small_sphere_in_water_um2_per_um3": {"400 to 700 nm": 18, "700 to 1350 nm": 8.1}, "mean_interband_ε2_from_800_to_2500_nm": 25}, "ground_state": {"method": "r²SCAN", "program": "dft", "energy_above_hull_meV_per_atom": 54, "magnetic_order": "antiferromagnetic"}, "notes_on_the_results": {"notes": ["The free electrons' plasma energy is 4.94 eV (5.4 across c and 3.9 along c). The plasmon is given for light polarised across c, where the crystal conducts best. That polarisation's ε₁ first rises through zero at 2.10 eV, but with an ε₂ of 12 that is too damped to count as a plasmon. The lowest zero that is sharp, or has little loss, is the plasmon at 20.37 eV.", "Up to 8 eV, the mean ε₂ of the transitions between bands has local peaks of 13 at 2.8 eV and 13 at 6.9 eV. For light polarised across c, the ε₂ of the transitions between bands is already over 1 at 0.3 eV, the lowest energy that is looked at, so no onset is given. A clear window, in which it stays under 1 just above the plasmon, is looked for only where the plasmon lies under 5 eV.", "At 633 nm, by axis, ε is −0.61 + 12i across c and −0.50 + 12i along c. Depending on the polarisation, the reflectance runs from 42 to 51%, a contrast of 9 points.", "Between 0.5 and 5 eV, a small sphere of it in water absorbs with its most prominent peak at 4.59 eV, where its cross-section for each volume is 46 μm² per μm³ and ε is 1.4 + 6.8i for the polarisation that absorbs most. The sphere's plasmon needs ε₁ near −3.5 and a small ε₂.", "From 1.85 eV to 2.22 eV, ε₁ is negative for one polarisation and positive for another, and that is the widest of several such stretches. But to count as hyperbolic it has to be larger in size than ε₂ in both, and no such range is 0.05 eV wide. Within that stretch it comes nearest at 2.04 eV, where ε is −0.25 + 12i across c and 0.69 + 11i along c.", "The order of its spins splits polarisations that the structure makes alike, so its contrast between polarisations and any hyperbolic range may owe something to that order, and aren't given as values.", "The remaining notes are on the crystal's structure and ground state.", "In its magnetic order, a distortion strains the crystal by up to 0.6%, which is averaged out in the structure that is given."]}, "run_times": {"this_property": ["r²SCAN single point with independent-particle optics (12 atoms, 528 k-points, 264-point k-mesh for the optics, 170 bands, k·p interpolation between the k-points, spin-polarised): 55 s on 16 vCPUs (AMD EPYC)."]}}